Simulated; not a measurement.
{"formula": "Y3AgAu2", "space_group": "P4/mmm", "property": "optical response and colour of a metal", "method": {"name": "r²SCAN", "program": "dft", "known_error": "In our tests on 21 metals, its reflectance near 633 nm missed the measured one by 4 percentage points in the median, but by 19 to 28 in copper, TiN and AuAl₂, and in an earlier test by 38 in VN."}, "notes": ["The spectrum is that of independent particles, without local fields or spin–orbit coupling. The free electrons' damping isn't calculated, but taken as 0.1 eV. The transitions between bands are smeared by 0.1 eV, and their lifetimes, which would smooth peaks and dips, are left out.", "A reflectance is a flat surface's at normal incidence, and the colour is that of its mirror reflection in daylight. They and ε are means over polarisations. The film is free-standing and has that mean ε, and the sunlight is AM1.5G. The sphere is far smaller than the wavelength, and a value for a range is a mean over photon energy. The dip is the lowest clear local minimum from 390 to 750 nm, and its place is only rough.", "r²SCAN puts the filled d bands of Au too high, so any transitions from them begin too low, in a true metal by some tenths of an eV.", "The lowest plasmon is taken as the first energy at which ε₁ rises through zero with an ε₂ under 2, or under 5 if that zero is sharp. The strongest peak of energy loss can lie far higher. Over 8 eV ε₁ often grazes zero, so the plasmon can be many eV wide, and another zero could have counted. Its energy hasn't been tested against measurement."], "structure": {"cell": {"a": 3.599, "c": 10.786}, "sites": [["Y", "1a", 0, 0, 0], ["Y", "2g", 0, 0, 0.3288], ["Ag", "1d", 0.5, 0.5, 0.5], ["Au", "2h", 0.5, 0.5, 0.1677]], "relaxed_in": "r²SCAN", "starting_structure": "a calculated one from the Alexandria database"}, "values": {"unscreened_plasma_energy_of_free_electrons_eV": 5.12, "least_unscreened_plasma_energy_over_polarisations_eV": 4.89, "polarisation_of_plasmon_and_onset": "none, as they are those of the mean ε", "lowest_plasmon_eV": 11.82, "interband_onset_eV": null, "reflectance_percent": {"450 nm": 28, "550 nm": 38, "633 nm": 53, "650 nm": 57}, "permittivity_at_633_nm": {"ε1": -3.9, "ε2": 5.6}, "dip_in_reflectance": {"wavelength_nm": 440, "reflectance_percent": 28}, "interband_ε2": {"0.5 eV": 54, "0.75 eV": 49, "1 eV": 26, "1.25 eV": 11, "1.5 eV": 6.1, "2 eV": 5.2, "3 eV": 6.2, "5 eV": 6.3}, "plasmonic_quality_−ε1/ε2_at_633_nm": 0.71, "colour_CIELAB": {"L*": 69, "a*": 9, "b*": 15, "C*": 17}, "sunlight_absorbed_by_an_opaque_piece_percent": 38, "daylight_through_a_10_nm_film_percent": 57, "width_of_hyperbolic_range_eV": 0.0, "absorption_of_a_small_sphere_in_water_um2_per_um3": {"400 to 700 nm": 32, "700 to 1350 nm": 6.5}, "mean_interband_ε2_from_800_to_2500_nm": 28}, "ground_state": {"method": "r²SCAN", "program": "dft", "energy_above_hull_meV_per_atom": 23, "magnetic_order": "none"}, "notes_on_the_results": {"notes": ["The free electrons' plasma energy is 5.12 eV (5.2 across c and 4.9 along c). The mean ε₁ first rises through zero at 2.42 eV, but with an ε₂ of 5.5 that is too damped to count as a plasmon. The lowest zero that is sharp, or has little loss, is the plasmon at 11.82 eV.", "Up to 8 eV, the mean ε₂ of the transitions between bands has local peaks of 8.6 at 3.7 eV and 7.6 at 5.8 eV. It is already over 1 at 0.3 eV, the lowest energy that is looked at, so no onset is given. A clear window, in which it stays under 1 just above the plasmon, is looked for only where the plasmon lies under 5 eV.", "Between 0.5 and 5 eV, a small sphere of it in water absorbs with its most prominent peak at 2.04 eV, where its cross-section for each volume is 39 μm² per μm³ and ε is −3.0 + 5.5i. By 5 eV that cross-section has risen further, to 68. The sphere's plasmon needs ε₁ near −3.5 and a small ε₂.", "From 4.75 eV to 5.10 eV, ε₁ is negative for one polarisation and positive for another, and that is the widest of several such stretches. But to count as hyperbolic it has to be larger in size than ε₂ in both, and no such range is 0.05 eV wide. Within that stretch it comes nearest at 4.86 eV, where ε is −0.39 + 7.4i across c and 0.39 + 7.1i along c."]}, "run_times": {"this_property": ["r²SCAN single point with independent-particle optics (6 atoms, 432 k-points, 103 bands, k·p interpolation between the k-points): 67 s on 4 vCPUs (AMD EPYC)."]}}